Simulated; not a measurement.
{"material": "amorphous Hf₄₅Al₂₆Nb₂₃Si₆ oxide", "family": "amorphous high-κ oxides", "design": {"base": "Hf", "second": "Nb", "second_percent": 23, "third": "Al", "third_percent": 26, "fourth": "Si", "fourth_percent": 6, "nitrogen": 0}, "nominal_atomic_percent": {"Al": 8.71, "Hf": 15.08, "Nb": 7.71, "O": 66.5, "Si": 2.01}, "method": "The learned potential PET-MAD-S 1.6 cooled 6 melts of about 98 atoms (starting temperature 3700 to 4300 K) at 81 to 95 K/ps, with its pressure corrected to DFT's, to 45% of their starting temperature, and then to 300 K in a few ps. r²SCAN+rVV10 then relaxed each glass's atoms and volume at 0 K. Springs kept the hot anions from pairing. So fast a quench leaves more disorder than a real glass has, and the composition may really crystallise or unmix. VASP then calculated the cells in r²SCAN+rVV10 at one k-point, without spin. A cell counts as relaxed if no force is over 0.15 eV/Å. A learned potential proposes how the ions follow a strain or a field, and directions in which it slides are pinned. That can leave one cell's modulus a fifth too high. The moduli are Voigt's averages, an upper bound. Neighbours are counted within 1.32 times the cation's usual distance to its three nearest anions, and their means are over the cations. The mean bond length averages each kind of bond's median. The formation energy is from the elements' crystals and molecules, whose runs had their own cutoff and k-meshes, with no correction. The electrons' responses are plain r²SCAN's. The spectrum is of independent electrons on a finer mesh, with the empty bands raised by HSE06's shift. Tauc's line is fitted where α is 30,000 to 200,000 per cm, and no gap is given where it ends well below the cells' lowest transitions. The index is at 633 nm, from ε∞ in a finite field, with that spectrum's dispersion.", "check_against_measurements": {"summary": "Against measurements on dense films and bulk glasses of oxides and oxynitrides, this method's mean error, and its root-mean-square error in a change, were: density 1% low and 5% (45 cases); Young's modulus 18% low and 21% (29 cases); index 1% high and 3% (34 cases); dielectric constant κ 3% low and 37% (76 cases); Tauc gap 13% low and 23% (31 cases, and 1 with no value). Over amorphous materials of all sorts, they were 1% high and 2% for 50 bond lengths, and 1% high and 13% for 53 coordination numbers. No formation energy or thermal conductivity was compared.", "properties": {"density": {"bar": "met", "least_change_taken_as_resolved": "12%"}, "Young's modulus": {"bar": "missed, with an error in a change of 21% (23% among films), against a bar of 11% and 64% for predicting no change", "least_change_taken_as_resolved": "26%"}, "refractive index": {"bar": "missed, with an error in a change of 4.1% among films, against a bar of 3.5% and 19% for predicting no change", "least_change_taken_as_resolved": "7%"}, "dielectric constant κ": {"bar": "missed, with an error in a change of 37% (45% among films), against a bar of 15% and 90% for predicting no change", "least_change_taken_as_resolved": "57%"}, "Tauc gap": {"bar": "missed, with an error in a change of 23%, against a bar of 9% and 39% for predicting no change", "least_change_taken_as_resolved": "26%"}, "mean bond length": {"bar": "missed, with an error in a change of 2.7% among films, against a bar of 2% and 22% for predicting no change", "least_change_taken_as_resolved": "4%"}, "mean coordination number": {"bar": "missed, with an error in a change of 13% (15% among films), against a bar of 10% and 69% for predicting no change", "least_change_taken_as_resolved": "17%"}}}, "density_g_per_cm3": {"mean": 6.403, "standard_error": 0.08, "cells": 6}, "youngs_modulus_gpa": {"mean": 130.721, "standard_error": 2.816, "cells": 6}, "refractive_index": {"mean": 2.003, "standard_error": 0.016, "cells": 4}, "static_dielectric_constant": {"mean": 15.764, "standard_error": 1.118, "cells": 4}, "tauc_gap_ev": {"mean": 4.515, "standard_error": 0.041, "cells": 4}, "mean_coordination": {"mean": 5.645, "standard_error": 0.064, "cells": 6}, "mean_bond_length_angstrom": {"mean": 1.992, "standard_error": 0.005, "cells": 6}, "formation_energy_ev_per_atom": {"mean": -3.331, "standard_error": 0.008, "cells": 6}, "reuss_lower_bound_on_youngs_modulus_gpa": 116.809, "neighbours": {"Al": {"O": {"number": 4.686, "median_distance_angstrom": 1.814}}, "Hf": {"O": {"number": 6.337, "median_distance_angstrom": 2.102}}, "Nb": {"O": {"number": 5.8, "median_distance_angstrom": 1.982}}, "O": {"Al": {"number": 0.611, "median_distance_angstrom": 1.814}, "Hf": {"number": 1.442, "median_distance_angstrom": 2.102}, "Nb": {"number": 0.668, "median_distance_angstrom": 1.982}, "Si": {"number": 0.123, "median_distance_angstrom": 1.637}}, "Si": {"O": {"number": 4.0, "median_distance_angstrom": 1.637}}}, "spectrum": {"note": "Near and below the gap it includes the defect states that so fast a quench leaves.", "photon_energy_ev": [3.5, 4.0, 4.5, 5.0, 5.5, 6.0, 6.5, 7.0, 7.5], "epsilon_2": [0.0, 0.001, 0.011, 0.246, 1.03, 2.06, 2.764, 3.099, 3.486]}, "notes_on_the_results": {"remarks": ["HSE06's highest filled and lowest empty levels at Γ, which may be a defect's, lie 4.10, 4.68, 4.63, 4.70 eV apart in the cells. It puts the six levels on each side of the gap 1.14 eV further apart, on average, than r²SCAN does.", "Tauc's line is fitted to the cells' mean r²SCAN spectrum of independent electrons, raised by that much, where α is 30,000 to 200,000 cm⁻¹. α first reaches 10,000 cm⁻¹ at 4.80 eV and 100,000 cm⁻¹ at 5.40 eV.", "The cells' own indices are 2.049, 1.981, 1.999, 1.984, and those cells' mean density is 6.416 g/cm³."]}, "run_times": ["melt and quench on the learned potential PET-MAD-S 1.6 (with VASP's single points, to correct its pressure), 6 runs (96 to 99 atoms): 6,571 to 7,420 s each on 4 vCPUs (AMD EPYC).", "r²SCAN+rVV10 relaxation in VASP, 6 runs (96 to 99 atoms): 323 to 1,221 s each on 16 vCPUs (AMD EPYC, Intel Xeon).", "r²SCAN response to a field in VASP, 4 runs (98 to 99 atoms): 1,898 to 2,838 s each on 16 vCPUs (AMD EPYC).", "r²SCAN+rVV10 force constants in VASP, 4 runs (98 to 99 atoms): 460 to 1,072 s each on 16 vCPUs (AMD EPYC, Intel Xeon).", "r²SCAN+rVV10 elastic constants in VASP, 6 runs (96 to 99 atoms): 1,086 to 1,754 s each on 16 vCPUs (AMD EPYC).", "HSE06 levels in VASP, 4 runs (98 to 99 atoms): 135 to 292 s each on 16 vCPUs (AMD EPYC, Intel Xeon).", "r²SCAN optical spectrum in VASP, 4 runs (98 to 99 atoms): 591 to 776 s each on 16 vCPUs (AMD EPYC)."]}